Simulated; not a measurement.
{"property": "core-level binding energies and their shifts (XPS)", "surface": "bare monoclinic HfO₂(001)", "species": "HCl (hydrogen chloride), after a reaction on the surface. It is split into Cl (bonded to the surface's Hf) and H (bonded to the surface's O). Within the adsorbate 1 Cl–H bond opened. Within the slab 1 Hf–O bond opened and 1 Hf–O bond formed.", "structure_from": "r²SCAN+rVV10 in our DFT code relaxed it, after a search with a learned potential. That search was for the whole adsorbate and met this product on the way, so other products may lie lower, and the barrier to it wasn't calculated. In that functional it lies at -3.07 eV from the clean slab and the free adsorbate.", "series": ["Core levels of the products of the adsorption of the hydrides of Si, P, S and Cl on bare monoclinic HfO₂(001), changing the element", "Core levels of the products of the adsorption of the hydrogen halides on bare monoclinic HfO₂(001), changing the halogen", "Core levels of the products of the adsorption of chlorinating gases on bare monoclinic HfO₂(001), changing the gas", "Core levels of the products of the adsorption of HCl on bare HfO₂, changing its form and face", "Core levels of the products of the adsorption of HCl on monoclinic HfO₂(001), changing how the surface is ended"], "slab": "The slab was cut from the bulk crystal, with 4 trilayers, of which the lowest is held. Its back is bare and relaxed. Here its cell has 64 O, 32 Hf, Cl and H in all, on 1.06 nm², which makes 0.95 of the added species per nm². The clean face is metastable, as a rearranged form of a slab of 96 atoms lies about 0.4 eV lower in r²SCAN+rVV10.", "definition": "A binding energy is the energy that takes one electron out of that atom's core shell, with the other electrons relaxed and the nuclei held, as in the main line of an X-ray photoelectron spectrum (XPS). It counts from the clean face's vacuum level, with the substrate's own lines held where they are on the clean face, as spectra are aligned in practice. A measured spectrum counts from the sample's Fermi level, and so lies several eV lower, so it's the distances between the lines here, the substrate's included, that compare with one. A shift is this line less the other, so that a positive one is a higher binding energy. Its initial-state part is the change in the depth of the shell's Kohn–Sham level without a hole, and its final-state part is the rest, which is negative where the hole is better screened. Satellites, multiplets and vibrations are left out.", "method": "Plane-wave PAW DFT in VASP 6.6.1, in r²SCAN, HSE06 and PBEsol, all on that one structure, with a cutoff of 450 eV, real-space projectors, Gaussian smearing of 0.05 eV, the Γ point, and the Coulomb kernel cut off across the vacuum. The PAW files are O, Hf_sv_GW, Cl_GW and H. Each energy is the difference of two self-consistent total energies, with and without the hole (ΔSCF). The hole is spherical and has no spin, and the rest of the core is frozen. The runs have no spin. The electron leaves the slab. Our own classical correction turns the thin slab, with a hole in every cell, into a thick solid with one hole. It treats the hole as a charge in a layered dielectric (after Komsa and Pasquarello, Phys. Rev. Lett. 110, 095505, 2013), whose permittivity is the slab's own answer to a field in r²SCAN. With a hole the bands' fillings are held, with few or no empty bands, so VASP's warnings of too few bands and of their order are expected. The energy is minimised until a step gains under 3 meV, or for at most 16 steps (twice, if those still gain over 30), in PBEsol from the ground state's orbitals, and then in each other functional from the last one's. That aims at the state which grows out of the ground state, though where the hole pulls an empty level down, electrons can drift into it. Charges are Bader's, from critic2, and count the hole's own. They're only a rough guide to a shift, since a hole makes its atom's basin swell, and the border between two atoms of one element moves easily. So a species' gain of Bader electrons overstates what the hole draws from the slab, most of all where its atom is bonded to the surface. A bond here is a distance within about 0.4 Å of the sum of two covalent radii.", "scale": "The calculation gives only differences, so each functional is made to match one measured line of each element, which no shift depends on: Cl 2p3/2 at 207.39 eV in HCl gas (as given by Beach, 1985); Hf 4f7/2 at 14.2 eV from the Fermi level in hafnium (as given by the X-Ray Data Booklet), with HSE06 made to match r²SCAN on HfCl4 gas instead; O 1s at 539.9 eV in H2O gas (as given by Ozaki et al., 2016). ", "known_errors": "Our lab check was on OH, water and small molecules on oxides, half of them on TiO₂. r²SCAN missed 14 measured shifts between two lines of one element in one sample by 0.30 eV on average, or 11% of their mean size (HSE06 by 0.31 eV and PBEsol by 0.29 eV), and by 1.1 at most, and had the right sign in 14 of the 14 of 0.2 eV or more. It missed 4 distances between lines of unlike elements by 0.34 eV on average, or 0.16% (HSE06 by 0.26 eV and PBEsol by 0.53 eV), and by 0.5 at most. That met our own marks. It had no case like this one, with such a species on this sort of substrate, so these values' errors may be larger. A transition metal's own line in a compound is less sure: r²SCAN missed 6 measured shifts of Ti, Cr, Fe and Co between gases by 0.45 eV on average, or 18% (HSE06 by 0.30 eV). The scale of Hf is set in a metallic crystal, and carries over to other materials less well. On such scales r²SCAN's binding energies of gases were off from measurements by -0.1 to +0.1 eV for Sn, -1.2 to -0.3 eV for Ti, -1.1 to -0.3 eV for Cr, +0.3 to +0.4 eV for Fe and +0.2 to +0.9 eV for Co (at most 0.3%), and no other element was tested. A distance between such a line and another element's has that error too, and shifts between like compounds should be surer. On the molecules by which we chose the PAW files, r²SCAN's shifts differed on average from those of all-electron PySCF, whose whole core relaxes, by 0.09 eV for Cl (3%; 7 molecules; 0.03 eV in the final-state part alone), 0.04 eV for Hf (2%; 3 molecules; 0.25 eV in the final-state part alone) and 0.03 eV for O (2%; 8 molecules; 0.05 eV in the final-state part alone). In tests on a few insulators and semiconductors, a line moved by 0.03 eV on average and 0.16 at most with the holes twice as far apart, at the same coverage (21 holes, in PBEsol); by 0.03 eV on average and 0.10 at most with a thicker slab (9 holes, in PBEsol); by 0.01 eV on average and 0.08 at most with a finer k-mesh (15 holes, in PBEsol); by 0.03 eV on average and 0.13 at most with a cutoff of 600 eV and exact projectors (9 holes, in r²SCAN). Between our thin slabs of one compound, the distance of the substrate's own lines from each other varies by up to about 0.4 eV (0.7 in SrTiO₃). No shift of a surface species from a free molecule was checked against measurements, and such a one also has the error of the face's vacuum level. The lines are for this coverage, and include the field of the species in the other cells. In three PBEsol tests outside metals, a quarter of the coverage moved a line by 0.14 to 0.37 eV, or 14 to 27% of the species' change to the vacuum level. A line also depends on its structure: bonds 0.02 Å shorter moved one molecule's Hf 4f by 0.22 eV.", "substrate": {"about": "Its own lines are of a hole on one atom near the clean slab's middle, which is only 5 Å under its outermost atoms, moved by their initial-state shifts to the mean of that element's atoms there.", "binding_energy_eV": {"Hf 4f7/2": {"r²SCAN": 22.11, "HSE06": 22.1, "PBEsol": 21.76}, "O 1s": {"r²SCAN": 536.05, "HSE06": 536.04, "PBEsol": 536.18}}, "standard_deviation_of_those_atoms'_levels_in_r²SCAN_eV": {"Hf": 0.02, "O": 0.19}, "electronic_permittivity_in_the_slab's_middle_in_r²SCAN": 4.2, "change_of_the_vacuum_level_from_the_clean_face's_in_r²SCAN_eV": 0.3}, "lines": [{"line": "Cl 2p3/2", "atom": "Cl1", "which_is": "Cl, bonded to Hf of the surface", "atoms_like_it_with_itself": 1, "bond_lengths_ang": {"surface Hf": [2.41]}, "hydrogen_bonds": ["accepted from O, 2.40 Å from the H"], "height_over_the_clean_face's_outermost_heavy_atom_ang": 0.9, "binding_energy_eV": {"r²SCAN": 204.44, "HSE06": 204.45, "PBEsol": 204.46}, "shifts": [{"from": "free HCl's Cl bonded to H", "eV": {"r²SCAN": -2.95, "HSE06": -2.94, "PBEsol": -2.93}, "initial-state_part_in_r²SCAN_eV": -0.41, "final-state_part_in_r²SCAN_eV": -2.54}], "in_r²SCAN": {"bader_charge_without_and_with_the_hole_e": [-0.69, 0.06], "species'_gain_of_bader_electrons_with_the_hole": 0.25, "correction_for_the_hole's_images_already_included_eV": 3.1}}, {"line": "Hf 4f7/2", "atom": "Hf2", "which_is": "surface Hf bonded to 4 O, and to Cl of the species", "atoms_like_it_with_itself": 1, "bond_lengths_ang": {"O": [1.91, 1.95, 2.08, 2.17], "species Cl": [2.41]}, "height_over_the_clean_face's_outermost_heavy_atom_ang": -0.8, "binding_energy_eV": {"r²SCAN": 22.08, "HSE06": 22.06, "PBEsol": 21.74}, "shifts": [{"from": "the substrate's own line", "eV": {"r²SCAN": -0.04, "HSE06": -0.04, "PBEsol": -0.01}, "initial-state_part_in_r²SCAN_eV": -0.26, "final-state_part_in_r²SCAN_eV": 0.22}], "in_r²SCAN": {"bader_charge_without_and_with_the_hole_e": [2.51, 2.64], "correction_for_the_hole's_images_already_included_eV": 2.88}}, {"line": "O 1s", "atom": "O3", "which_is": "surface O bonded to H and 2 Hf", "atoms_like_it_with_itself": 1, "bond_lengths_ang": {"H": [0.97], "Hf": [2.08, 2.17]}, "hydrogen_bonds": ["donated to Cl, 2.40 Å from the H"], "height_over_the_clean_face's_outermost_heavy_atom_ang": 0.1, "binding_energy_eV": {"r²SCAN": 537.52, "HSE06": 537.51, "PBEsol": 537.53}, "shifts": [{"from": "the substrate's own line", "eV": {"r²SCAN": 1.48, "HSE06": 1.47, "PBEsol": 1.35}, "initial-state_part_in_r²SCAN_eV": 0.44, "final-state_part_in_r²SCAN_eV": 1.04}], "in_r²SCAN": {"bader_charge_without_and_with_the_hole_e": [-1.32, -0.83], "correction_for_the_hole's_images_already_included_eV": 2.96}}, {"line": "Hf 4f7/2", "atom": "Hf4", "which_is": "surface Hf bonded to 6 O", "atoms_like_it_with_itself": 1, "bond_lengths_ang": {"O": [2.04, 2.04, 2.1, 2.13, 2.17, 2.24]}, "height_over_the_clean_face's_outermost_heavy_atom_ang": -0.9, "binding_energy_eV": {"r²SCAN": 22.15, "HSE06": 22.15, "PBEsol": 21.81}, "shifts": [{"from": "the substrate's own line", "eV": {"r²SCAN": 0.04, "HSE06": 0.05, "PBEsol": 0.06}, "initial-state_part_in_r²SCAN_eV": -0.15, "final-state_part_in_r²SCAN_eV": 0.19}], "in_r²SCAN": {"bader_charge_without_and_with_the_hole_e": [2.65, 2.79], "correction_for_the_hole's_images_already_included_eV": 2.83}}], "agreement_of_the_functionals": {"shifts_whose_sign_they_agree_on": 2, "shifts_whose_sign_they_disagree_on": 0, "other_shifts_within_0.1_eV_of_zero_in_one_or_more": 2, "their_mean_span": "0.05 eV, or 4% of the shifts' mean size"}, "clean_face's_top_atoms'_binding_energies_in_r²SCAN_eV": ["O bonded to 2 Hf, 0.3 Å deep: 535.15", "Hf bonded to 5 O, 0.9 Å deep: 22.14", "Hf bonded to 6 O, 1.1 Å deep: 21.97", "O bonded to 3 Hf, 1.7 Å deep: 536.33", "O bonded to 4 Hf, 2.0 Å deep: 536.36", "O bonded to 4 Hf, 2.6 Å deep: 536.13"], "structure": {"about": "In Å, with z along the outward normal. The atoms with lines are numbered, and the rest of the species and the slab's nearest atoms follow.", "cell_ang": [[10.179, 0.0, 0.0], [0.0, 10.368, 0.0], [0.0, 0.0, 21.0]], "atoms": ["Cl1 0.00 0.00 0.00", "Hf2 -0.83 1.41 -1.78", "O3 2.97 -0.13 -0.86", "Hf4 4.45 1.14 -1.81", "H 2.38 0.21 -0.17", "O -1.95 2.67 -0.88", "O 0.64 2.47 -2.50", "O 5.73 2.53 -2.58", "O 3.34 2.62 -0.95", "O -1.34 -0.25 -2.94", "Hf 2.57 -1.71 -2.15", "O 6.14 -0.02 -1.32", "O 3.95 -0.42 -3.17", "O -1.76 2.27 -3.53", "O 3.39 2.13 -3.52", "O 3.46 -3.05 -0.97", "Hf -3.01 3.82 -2.10", "O 1.47 -0.58 -3.76", "Hf -0.18 3.31 -4.41", "Hf 4.88 3.29 -4.39", "O -1.82 -2.77 -0.96", "Hf -2.43 0.73 -4.78", "Hf 2.68 0.68 -4.77", "Hf -2.88 -1.43 -2.08", "Hf 2.13 3.77 -2.02"]}, "run_times": ["the ground state of a slab in VASP, in PBEsol and then r²SCAN and then HSE06, with its answer to a field (98 atoms): 2,351 s on 16 vCPUs (AMD EPYC).", "a core hole of a slab in VASP, in PBEsol and then r²SCAN and then HSE06, 4 runs (98 atoms): 930 to 1,634 s each on 16 vCPUs (AMD EPYC, Intel Xeon)."]}